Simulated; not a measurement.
{"formula": "Ba5Sb2", "space_group": "C2/c", "property": "refractive index and optical absorption", "method": {"name": "r²SCAN+rVV10 by independent particles, moved to HSE06's gap, without excitons, local fields, phonons or spin–orbit coupling", "program": "dft", "known_error": "We have no test on magnets, and in our tests on 54 other crystals with direct gaps over 1.2 eV, it missed the refractive index measured below the gap by 3% on average."}, "notes": ["In a magnet one shift for all transitions is crude, and those within an ion's own shell, which colour many such crystals, are missing. Its magnetic order, with its orbitals, has less symmetry than the given structure, and so adds to any difference between polarisations. Domains, or warmth, would average that part out. If p, d or f levels of Sb form a band edge, spin–orbit coupling mixes them, which can brighten a weak or forbidden transition, though not one that parity forbids.", "The onsets share the error of HSE06's gap. We have no test on such magnets, and in our tests on 44 magnetic insulators of 3d metals HSE06 missed the measured gap by 0.7 eV on average.", "Coordinates of k are in the reciprocal axes of the conventional cell.", "The remaining notes are on the crystal's structure and ground state.", "r²SCAN+rVV10 can choose the wrong magnetic order, or give one to a crystal that really has none."], "caution": "Some of these results are doubtful; see the notes after them.", "values": {"refractive_index_at_long_wavelengths": 4.74, "electronic_permittivity": 22.4, "refractive_index_at_589_nm": 3.09, "refractive_index_at_589_nm_by_polarisation": {"at 21° from c": 2.9, "along b": 2.99, "at 14° from a": 3.36}, "birefringence_at_long_wavelengths": 0.32, "birefringence_at_589_nm": 0.46, "abbe_number": null, "onset_of_direct_absorption_at_1_per_μm_eV": 0.2, "onset_above_band_gap_eV": 0.04, "onset_of_direct_absorption_at_10_per_μm_eV": 0.59, "direct_absorption_at_589_nm_per_μm": 26, "efficiency_of_an_ideal_solar_cell_0.5_μm_thick_by_direct_absorption_percent": 0.8}, "structure": {"cell": {"a": 18.626, "b": 7.759, "c": 9.26, "beta": 97.64}, "sites": [["Ba", "4e", 0, 0.1036, 0.25], ["Ba", "8f", 0.088, 0.3864, 0.9247], ["Ba", "8f", 0.2219, 0.0828, 0.3206], ["Sb", "8f", 0.1067, 0.1888, 0.5869]], "relaxed_in": "r²SCAN+rVV10", "starting_structure": "a calculated one from the Alexandria database"}, "ground_state": {"method": "r²SCAN+rVV10", "program": "dft", "energy_above_hull_meV_per_atom": 25, "magnetic_order": "ferrimagnetic", "kind_of_order_is_decided_in_this_method": false}, "notes_on_the_results": {"notes": ["Every transition is moved up by 0.03 eV, which makes the least direct gap 0.18 eV, as in HSE06. That is also its band gap, to within 0.02 eV.", "The transition across r²SCAN+rVV10's least direct gap, at a point near k = (0.21, 0.01, −0.43), is weak: its Kane energy 2|p|²/m is 0.04 eV, as a mean over polarisations. The first transition at that point whose mean Kane energy is 1 eV or more lies 1.96 eV higher.", "The polarisations' onsets lie close together: their spread, from where one reaches 1 per μm to where all do, is 0.02 eV.", "Up to 7 eV, the mean ε₂, smoothed by 0.1 eV, has peaks of 15 at 0.7 eV and 9.4 at 2.8 eV.", "Light of 589 nm lies above the direct gap, so the index there is the real part of a complex one, which we haven't tested and which can change fast with the wavelength. The mean index rises by 0.0725 from 656 to 486 nm, for an Abbe number of 28.7, which doesn't count, since the crystal absorbs at or near those wavelengths.", "Sunlight (AM1.5G) offers 69.0 mA/cm² above the band gap of 0.17 eV, of which a film 500 nm thick on a mirror, with no reflection at its front, absorbs 68.9. With only the radiative loss of a perfect absorber with that gap, a film's efficiency would be 0.8%.", "The remaining notes are on the crystal's structure and ground state.", "The magnetic order is undecided, since a rougher run with opposed spins, which are slight within the atomic spheres, ended near or below parallel spins and wasn't followed up.", "In its magnetic order, a distortion shifts atoms by up to 0.04 Å, which is averaged out in the structure that is given.", "In r²SCAN+rVV10, a gap as narrow as this crystal's is often half the real one, or less."]}, "run_times": {"this_property": ["HSE06 single point with band energies, 3 runs (14 atoms, 15 k-points, spin-polarised): from 82 s (bands at 11 k-points) to 2.2 min (bands at 17 k-points) on 32 vCPUs (AMD EPYC), summing to 5.4 min.", "r²SCAN+rVV10 single point with independent-particle optics (14 atoms, 60 k-points, 30-point k-mesh for the optics, 238 bands, k·p interpolation between the k-points, spin-polarised): 3.1 min on 16 vCPUs (AMD EPYC).", "r²SCAN+rVV10 single point with independent-particle optics (14 atoms, 60 k-points, 1 k-point for the optics, 71 empty bands, spin-polarised): 3.8 min on 16 vCPUs (AMD EPYC).", "Together these used 4.7 vCPU-hours."]}}